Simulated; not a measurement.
{"material": "amorphous Hf₀.₅Mg₀.₅O₀.₉₁N₀.₃₉ on InGaAs₂", "family": "amorphous insulators on silicon, germanium and other cubic channels", "design": {"channel": "InGaAs2", "host": "Hf", "guest": "Mg", "share": 0.5, "nitrogen": 0.3}, "what": "one cell of amorphous Hf₀.₅Mg₀.₅O₀.₉₁N₀.₃₉", "formula": "Hf25Mg25N20O45", "method": "Quenched from the melt with the learned potential PET-MAD, which also gave the vibrations, and relaxed with its cell in r²SCAN (our DFT code). The gap with vibrations is from one snapshot, so its difference from the gap at rest is noisy. A gap is at Γ. It passes over one filled level for every 20 anions, and up to as many empty ones that are spread over fewer than ten atoms. The optical permittivity is from r²SCAN in VASP.", "check_against_measurements": {"summary": "This method failed its check, against internal photoemission from one group on 12 channels and photoemission from seven groups on silicon. Between channels, a change in the insulator's conduction edge over the channel's valence edge was 0.68 eV off (root mean square), where 0.5 was allowed and predicting no change gives 0.70. A change of insulator was 0.69 eV off for electrons, against 0.64, and 0.87 for holes, against 0.92. Without silica, both were about twice as far off as predicting no change. Against internal photoemission, the conduction edges of insulators other than silica lay 0.5 eV too low on silicon, on average, and 0.5 eV too high on germanium. Barriers for holes were 0.7 eV too high on average, and Al₂O₃'s and HfO₂'s on silicon 0.9 to 2.3 eV too high. Nine of the alloy channels weren't compared, SiGe among them. The channel's gap, which the barrier for electrons subtracts, is unchecked, as are the density, the permittivity and the bonds.", "properties": {}}, "caveats": ["By our own rule, a cell is partly crystallised if its cations' strongest Bragg peak is over half a perfect crystal's. Glassy ones have 0.15 to 0.4 of it, and some lie between.", "The hybrid's gaps of these glasses can miss those of real films by about 2 eV either way. Silica's is 9.9 eV against a measured 8.9 (Afanas'ev and Stesmans, 2000)."], "quench_ps": 13.8, "partly_crystallised": false, "density_g_cm3": 6.802, "optical_permittivity_zz": 4.234, "gap_ev": {"r2scan": 3.381, "hse06": 4.142, "dielectric_dependent_pbe0": 4.755, "dielectric_dependent_pbe0_with_vibrations": 4.683}, "cations": {"Hf": {"anions_around": 5.52, "median_bond_angstrom": 2.109}, "Mg": {"anions_around": 4.48, "median_bond_angstrom": 2.052}}, "largest_force_left_ev_angstrom": 0.03, "structure_from_learned_potential": {"lattice_angstrom": [[11.381, 0.0, 0.0], [0.0, 11.381, 0.0], [0.0, 0.0, 11.381]], "sites_fractional": [["Mg", 0.767, 0.4559, 0.6451], ["Hf", 0.7995, 0.8599, 0.4454], ["Hf", 0.8584, 0.4685, 0.9389], ["Hf", 0.1225, 0.2362, 0.4892], ["Hf", 0.8524, 0.9266, 0.7284], ["O", 0.9526, 0.2354, 0.3859], ["O", 0.9783, 0.8971, 0.8702], ["N", 0.1173, 0.0918, 0.6066], ["Mg", 0.0298, 0.127, 0.246], ["Mg", 0.8641, 0.764, 0.94], ["O", 0.0751, 0.6697, 0.7873], ["N", 0.9317, 0.7381, 0.3828], ["Hf", 0.169, 0.4716, 0.2471], ["O", 0.4827, 0.7033, 0.5747], ["O", 0.7985, 0.3717, 0.7919], ["O", 0.4212, 0.9981, 0.6021], ["O", 0.075, 0.2995, 0.1798], ["O", 0.291, 0.7713, 0.7199], ["O", 0.4788, 0.3752, 0.9977], ["Hf", 0.8109, 0.589, 0.4114], ["O", 0.8475, 0.1228, 0.6696], ["Mg", 0.2296, 0.6111, 0.6937], ["Hf", 0.9423, 0.6844, 0.1992], ["Hf", 0.5932, 0.0557, 0.6], ["Mg", 0.3951, 0.7587, 0.885], ["Mg", 0.2838, 0.0917, 0.6742], ["Mg", 0.2927, 0.4509, 0.4662], ["N", 0.2087, 0.8492, 0.4622], ["O", 0.9108, 0.0003, 0.4408], ["Hf", 0.6192, 0.901, 0.9455], ["O", 0.0006, 0.8638, 0.638], ["Mg", 0.4371, 0.5108, 0.2918], ["Hf", 0.0359, 0.2878, 0.0045], ["O", 0.717, 0.4443, 0.4707], ["O", 0.2891, 0.4592, 0.6379], ["N", 0.1989, 0.7729, 0.96], ["N", 0.6452, 0.1596, 0.4644], ["Mg", 0.5741, 0.7775, 0.3627], ["N", 0.8107, 0.7558, 0.7625], ["Mg", 0.9616, 0.686, 0.6578], ["O", 0.3948, 0.1298, 0.9829], ["Hf", 0.1157, 0.5945, 0.9483], ["N", 0.6885, 0.9135, 0.3244], ["Hf", 0.4328, 0.014, 0.1067], ["Mg", 0.8353, 0.1507, 0.487], ["N", 0.7112, 0.9199, 0.6048], ["O", 0.9377, 0.6226, 0.0123], ["O", 0.517, 0.3799, 0.7594], ["N", 0.1169, 0.7184, 0.2143], ["Mg", 0.3434, 0.7457, 0.2709], ["Hf", 0.0731, 0.9661, 0.5007], ["O", 0.551, 0.8146, 0.7978], ["O", 0.4785, 0.6224, 0.9685], ["O", 0.3199, 0.3806, 0.2613], ["O", 0.129, 0.4055, 0.4194], ["O", 0.7628, 0.6296, 0.2313], ["Hf", 0.3689, 0.8313, 0.5602], ["Mg", 0.0086, 0.1751, 0.7236], ["O", 0.6439, 0.5682, 0.6942], ["O", 0.9764, 0.5168, 0.274], ["N", 0.6126, 0.0111, 0.1081], ["O", 0.893, 0.548, 0.573], ["O", 0.3017, 0.2531, 0.4942], ["N", 0.6533, 0.2269, 0.9588], ["N", 0.2696, 0.5956, 0.3499], ["Mg", 0.3599, 0.498, 0.9968], ["Mg", 0.7337, 0.1427, 0.0888], ["O", 0.582, 0.4679, 0.2092], ["Hf", 0.6164, 0.6395, 0.1081], ["Hf", 0.4899, 0.2471, 0.8727], ["Hf", 0.6543, 0.746, 0.672], ["N", 0.6973, 0.7011, 0.4808], ["O", 0.112, 0.6252, 0.5632], ["O", 0.5998, 0.1491, 0.7449], ["Mg", 0.6194, 0.3362, 0.3837], ["O", 0.7622, 0.999, 0.8766], ["O", 0.8695, 0.0669, 0.152], ["Hf", 0.9542, 0.0183, 0.0023], ["Mg", 0.5676, 0.5538, 0.5343], ["Hf", 0.1504, 0.8568, 0.1072], ["Mg", 0.9228, 0.3526, 0.2498], ["O", 0.4479, 0.8823, 0.9906], ["N", 0.7043, 0.7795, 0.0355], ["O", 0.3034, 0.8965, 0.1871], ["Mg", 0.7653, 0.9042, 0.1641], ["O", 0.2567, 0.5248, 0.8531], ["N", 0.9393, 0.1683, 0.9006], ["N", 0.1121, 0.0403, 0.0719], ["O", 0.4742, 0.4302, 0.4554], ["O", 0.6841, 0.5155, 0.9839], ["O", 0.4259, 0.8537, 0.3928], ["N", 0.076, 0.3235, 0.6505], ["Hf", 0.6448, 0.3631, 0.0833], ["Hf", 0.1269, 0.7013, 0.4054], ["Hf", 0.6073, 0.0789, 0.3], ["Mg", 0.4166, 0.3399, 0.6221], ["N", 0.4319, 0.0895, 0.279], ["O", 0.2261, 0.9979, 0.8085], ["O", 0.186, 0.2588, 0.9198], ["O", 0.2119, 0.5181, 0.0814], ["N", 0.8476, 0.3572, 0.073], ["N", 0.0332, 0.4337, 0.9007], ["O", 0.1515, 0.0829, 0.3654], ["Hf", 0.1436, 0.8453, 0.8057], ["Hf", 0.1987, 0.3649, 0.7738], ["O", 0.4989, 0.6808, 0.2364], ["O", 0.9363, 0.8452, 0.1007], ["Hf", 0.7682, 0.1968, 0.8251], ["Mg", 0.3028, 0.9784, 0.3449], ["Mg", 0.3512, 0.2328, 0.331], ["Mg", 0.2315, 0.0991, 0.9426], ["Mg", 0.0425, 0.4688, 0.5561], ["Mg", 0.5686, 0.5187, 0.8454], ["O", 0.6644, 0.2397, 0.2245], ["O", 0.3372, 0.2388, 0.7479]]}, "structure_after_r2scan": {"lattice_angstrom": [[11.335, 0.0, 0.022], [0.0, 11.671, 0.088], [0.022, 0.088, 11.202]], "sites_fractional": [["Mg", 0.763, 0.458, 0.6483], ["Hf", 0.802, 0.8634, 0.4463], ["Hf", 0.8643, 0.4675, 0.9377], ["Hf", 0.1179, 0.2432, 0.489], ["Hf", 0.8534, 0.928, 0.7311], ["O", 0.9507, 0.236, 0.3914], ["O", 0.9804, 0.8955, 0.8705], ["N", 0.1174, 0.1002, 0.6097], ["Mg", 0.0151, 0.1179, 0.2569], ["Mg", 0.8622, 0.7606, 0.9406], ["O", 0.0766, 0.67, 0.7873], ["N", 0.9326, 0.7358, 0.3846], ["Hf", 0.1735, 0.5063, 0.2527], ["O", 0.4812, 0.7041, 0.5751], ["O", 0.804, 0.3699, 0.7919], ["O", 0.4221, 0.9997, 0.6008], ["O", 0.0676, 0.2666, 0.1749], ["O", 0.2928, 0.7667, 0.7202], ["O", 0.4841, 0.384, 0.9781], ["Hf", 0.806, 0.5942, 0.4167], ["O", 0.8516, 0.1201, 0.6721], ["Mg", 0.2362, 0.6091, 0.6903], ["Hf", 0.9409, 0.6812, 0.1983], ["Hf", 0.5936, 0.052, 0.6018], ["Mg", 0.3964, 0.7623, 0.8868], ["Mg", 0.2862, 0.0937, 0.6753], ["Mg", 0.2924, 0.4449, 0.4603], ["N", 0.2099, 0.8579, 0.4691], ["O", 0.9143, 0.0022, 0.4346], ["Hf", 0.6175, 0.9015, 0.9467], ["O", 0.0029, 0.8671, 0.6374], ["Mg", 0.443, 0.5153, 0.2961], ["Hf", 0.0265, 0.278, 0.0043], ["O", 0.7137, 0.4491, 0.4741], ["O", 0.2867, 0.4565, 0.6349], ["N", 0.2017, 0.7676, 0.9614], ["N", 0.6444, 0.1589, 0.4665], ["Mg", 0.5762, 0.78, 0.3665], ["N", 0.8135, 0.7579, 0.7619], ["Mg", 0.9605, 0.6892, 0.6585], ["O", 0.3877, 0.1368, 0.981], ["Hf", 0.1193, 0.5922, 0.9462], ["N", 0.686, 0.9182, 0.3296], ["Hf", 0.4284, 0.0182, 0.1033], ["Mg", 0.8351, 0.1473, 0.4908], ["N", 0.7133, 0.9198, 0.6055], ["O", 0.9391, 0.6199, 0.0081], ["O", 0.5322, 0.3708, 0.7421], ["N", 0.1192, 0.7086, 0.2171], ["Mg", 0.3519, 0.7503, 0.2766], ["Hf", 0.0767, 0.9761, 0.504], ["O", 0.5495, 0.8202, 0.7959], ["O", 0.4819, 0.6254, 0.9698], ["O", 0.3167, 0.3976, 0.2662], ["O", 0.123, 0.4119, 0.4136], ["O", 0.7645, 0.6249, 0.2342], ["Hf", 0.3724, 0.8348, 0.5649], ["Mg", 0.0173, 0.1777, 0.7381], ["O", 0.6433, 0.5716, 0.7015], ["O", 0.9838, 0.515, 0.2561], ["N", 0.609, 0.0138, 0.1074], ["O", 0.8914, 0.5514, 0.5782], ["O", 0.2978, 0.2603, 0.4843], ["N", 0.6517, 0.2293, 0.9582], ["N", 0.2755, 0.6076, 0.363], ["Mg", 0.3653, 0.5021, 0.9969], ["Mg", 0.7386, 0.1418, 0.085], ["O", 0.5762, 0.4696, 0.1972], ["Hf", 0.6168, 0.6365, 0.106], ["Hf", 0.4909, 0.2476, 0.8663], ["Hf", 0.656, 0.7453, 0.6754], ["N", 0.6976, 0.7064, 0.4846], ["O", 0.1113, 0.6276, 0.5647], ["O", 0.5977, 0.1398, 0.7489], ["Mg", 0.6195, 0.3328, 0.3959], ["O", 0.7611, 0.9924, 0.8783], ["O", 0.8659, 0.0559, 0.159], ["Hf", 0.9532, 0.0081, 0.0075], ["Mg", 0.5606, 0.5539, 0.5437], ["Hf", 0.1531, 0.8499, 0.1085], ["Mg", 0.9382, 0.3522, 0.2519], ["O", 0.4435, 0.8889, 0.9891], ["N", 0.7024, 0.7807, 0.0391], ["O", 0.3039, 0.895, 0.1901], ["Mg", 0.7595, 0.9042, 0.1663], ["O", 0.26, 0.5228, 0.8505], ["N", 0.9214, 0.1609, 0.9139], ["N", 0.1153, 0.0244, 0.065], ["O", 0.4761, 0.4316, 0.4582], ["O", 0.6907, 0.5153, 0.9817], ["O", 0.4294, 0.8582, 0.3943], ["N", 0.0718, 0.3278, 0.6485], ["Hf", 0.6505, 0.3621, 0.0812], ["Hf", 0.127, 0.7139, 0.4135], ["Hf", 0.6039, 0.0824, 0.2978], ["Mg", 0.415, 0.3389, 0.6164], ["N", 0.4281, 0.0962, 0.2749], ["O", 0.2335, 0.9864, 0.8024], ["O", 0.1494, 0.2263, 0.8809], ["O", 0.2194, 0.5235, 0.0811], ["N", 0.8502, 0.3552, 0.0718], ["N", 0.0421, 0.4292, 0.9049], ["O", 0.1517, 0.0845, 0.3658], ["Hf", 0.145, 0.8406, 0.8044], ["Hf", 0.1922, 0.3654, 0.7733], ["O", 0.505, 0.6806, 0.2414], ["O", 0.9378, 0.8388, 0.1024], ["Hf", 0.7668, 0.1991, 0.8217], ["Mg", 0.3047, 0.9814, 0.3467], ["Mg", 0.3346, 0.2384, 0.3131], ["Mg", 0.2283, 0.0898, 0.9344], ["Mg", 0.0414, 0.4744, 0.5551], ["Mg", 0.5673, 0.5053, 0.8471], ["O", 0.6636, 0.2398, 0.2235], ["O", 0.3379, 0.2411, 0.7469]]}, "run_times": ["r²SCAN and HSE06 on the channel's crystal in our DFT code (8 atoms): 279 s on 16 vCPUs (AMD EPYC).", "melt, quench and vibrations of the glass with PET-MAD, 6 runs (115 atoms): 2,309 to 3,335 s each on 4 vCPUs (AMD EPYC).", "r²SCAN relaxation of the glass in our DFT code, 6 runs (115 atoms): 183 to 632 s each on 16 vCPUs (AMD EPYC, Intel Xeon).", "levels of the glass in our DFT code, once with HSE06 and twice with dielectric-dependent PBE0, 6 runs (115 atoms): 439 to 1,338 s each on 16 vCPUs (AMD EPYC, Intel Xeon).", "melt and quench of the insulator on the channel with PET-MAD, 10 runs (255 atoms): 641 to 2,987 s each on 16 vCPUs (AMD EPYC, Intel Xeon).", "r²SCAN relaxation of the stack in our DFT code, 10 runs (255 atoms): 473 to 899 s each on 16 vCPUs (AMD EPYC, Intel Xeon)."]}